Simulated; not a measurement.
{"formula": "Ca(SCN)2·4H2O", "space_group": "P3_221", "property": "piezoelectric response", "method": {"name": "r²SCAN+rVV10, from the Berry phases and stresses of strained cells, the Born charges and the vibrations at Γ, at 0 K, with the response to a field in r²SCAN", "program": "dft", "known_error": "In our tests of r²SCAN on three crystals like wurtzite, d₃₃ was 2 to 20% from the measured one, and a soft crystal's coefficients, or those whose electrons' and atoms' parts largely cancel, can be much further off."}, "notes": ["The H nuclei's zero-point motion is left out, and can change the response greatly where a hydrogen bond is short or a group of atoms turns easily.", "The coefficients are the independent ones of one domain, in Voigt's notation, with x along a and y in the plane of a and b. e is for a held strain, and d for a free crystal. Both change sign in the inverted crystal.", "The remaining notes are on the crystal's structure and ground state.", "The gap in r²SCAN+rVV10 is typically 20 to 30% too narrow, by our tests."], "caution": "Some of these results are doubtful; see the notes after them.", "structure": {"cell": {"a": 7.843, "c": 12.481}, "sites": [["Ca", "3a", 0.0017, 0, "2/3"], ["C", "6c", 0.2216, 0.7418, 0.782], ["O", "6c", 0.0154, 0.8167, 0.493], ["O", "6c", 0.0203, 0.3152, 0.6772], ["N", "6c", 0.1358, 0.7986, 0.7303], ["H", "6c", 0.0785, 0.423, 0.9622], ["H", "6c", 0.1002, 0.7917, 0.1552], ["H", "6c", 0.1159, 0.4331, 0.639], ["H", "6c", 0.1244, 0.7898, 0.4965], ["S", "6c", 0.3249, 0.66, 0.1915]], "relaxed_in": "r²SCAN+rVV10", "starting_structure": "a measured one from the Crystallography Open Database"}, "values": {"largest_longitudinal_e_C_per_m2": 0.02, "largest_longitudinal_d_pC_per_N": 1.6, "largest_shear_d_pC_per_N": 3.1, "size_of_hydrostatic_d_pC_per_N": 0.0, "largest_longitudinal_g_mV_m_per_N": 36.4, "largest_thickness_coupling_k2_percent": 0.0, "largest_shear_thickness_coupling_k2_percent": 0.1, "largest_clamped_film_e31f_C_per_m2": 0.03, "largest_harvesting_figure_GPa": 0.03, "e_C_per_m2": {"e11": -0.02, "e14": 0.0}, "d_pC_per_N": null, "elastic_constants_GPa": {"C11": 36.4, "C12": 23.3, "C13": 16.5, "C33": 35.7, "C44": 14.2, "C14": -0.7}}, "ground_state": {"method": "r²SCAN+rVV10", "program": "dft", "energy_above_hull_meV_per_atom": 120, "magnetic_order": "none"}, "notes_on_the_results": {"notes": ["Strain coefficients, for a free crystal, as calculated but too unsure to count: d₁₁ = −1.6 and d₁₄ = −0.1 pC/N.", "The longitudinal e is largest in size along a, at −0.02 C/m². Of that, −0.01 comes from the electrons with the atoms held, and −0.01 from the atoms' shifts.", "A plate's most nearly longitudinal thickness vibration has a coupling k² of under 0.1%, however the plate is cut. A shear thickness vibration's k² is up to 0.1%, with the normal along (x, y, z) = (0.00, 1.00, 0.03). Its motion is along (x, y, z) = (1.00, 0.00, 0.00), with an e of 0.02 C/m² in size and a stiffness at zero field of 6.5 GPa. The static permittivity along that normal is 4.9.", "In a film that its substrate holds in the plane, the transverse coefficient e₃₁,f, which is the charge on its faces for a stretch in the plane, is up to 0.03 C/m² in size, with the film's normal along a. The harvesting figure e₃₁,f²/ε is under 0.1 GPa.", "The strain coefficients d are too unsure to count one by one, since together they would change by more than a quarter with C₁₁, C₂₂, … C₆₆ each 1 GPa stiffer and the vibrations stiffer by their likely error. Most of that change comes from the vibrations, the lowest of which is at 62 cm⁻¹. The largest longitudinal d is less sensitive, and is 1.6 pC/N in size, with the field along a. A plate's largest voltage coefficient g is less sensitive, and is 36.4 mV m/N in size, with the field along a. The largest shear coefficient is less sensitive, and is 3.1 pC/N in size, with the field along (x, y, z) = (0.00, 1.00, 0.02). The crystal isn't polar, so an equal pressure on all sides gives no polarisation.", "No total e here reaches 0.1 C/m², and two programs' values can differ by 0.02 C/m², so e and the figures that follow from it are rough."]}, "run_times": {"this_property": ["r²SCAN+rVV10 finite-difference Γ-point phonons with their ground state (57 atoms, 18 k-points): 13 min on 16 vCPUs (Intel Xeon).", "r²SCAN DFPT permittivity and Born charges with their ground state (57 atoms, 18 k-points, further k-points of its own for the field's response): 44 s on 16 vCPUs (Intel Xeon).", "r²SCAN+rVV10 single point with Berry-phase polarisation, 5 runs (57 atoms, 32 k-points): 17 to 31 s each on 16 vCPUs (Intel Xeon), summing to 1.9 min.", "Together these used 4.1 vCPU-hours."]}}